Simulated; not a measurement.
{"formula": "Zr6FeRh5", "space_group": "Cmmm", "property": "magnetic ground state among collinear orders", "method": {"name": "r²SCAN", "program": "dft", "known_error": "On metals of V to Ni other than oxides and halides in our tests, it told rightly whether a magnet has a net moment or is an antiferromagnet in 82 of 96, made strong magnets' net moments 14% too large on average, and gave moments to 13 of 22 that have no magnetic order. Its competing phases and elements may have used any of our builds. Put on one zero, their energies agreed within 0.13 meV per atom in nine of ten, but about one magnetic run in fifty ended in another state."}, "notes": ["The moments are spins alone, and a site's is that within a sphere whose radius is about 0.4 of its atom's shortest bond.", "A label such as Zr1 counts that element's sites, in the structure's order.", "r²SCAN puts the magnetic metals Cr, Fe and Co too low in energy beside many of their compounds, so one that has been made can seem unstable, most of all where that element is among its competing phases.", "Plain r²SCAN's moments in the antiferromagnetic metals that we tested were about right where the measured ones are large, but 1 to 2 μB too high where those are about 2 μB or less. Plain r²SCAN also gives moments, small or large, to many metals that have no magnetic order."], "caution": "Some of these results are doubtful; see the notes after them.", "structure": {"cell": {"a": 4.634, "b": 13.945, "c": 6.503}, "sites": [["Zr", "4k", 0, 0, 0.2469], ["Zr", "8n", 0, 0.3357, 0.2489], ["Fe", "2b", 0.5, 0, 0], ["Rh", "2c", 0.5, 0, 0.5], ["Rh", "4i", 0, 0.1684, 0], ["Rh", "4j", 0, 0.1691, 0.5]], "relaxed_in": "r²SCAN", "starting_structure": "a calculated one from the Alexandria database"}, "values": {"magnetic_order": "antiferromagnetic", "kind_of_order_is_decided_in_this_method": true, "net_moment_μB_per_formula_unit": 0.0, "site_moments_μB": {"Zr1": [0.16, -0.16], "Zr2": [0.08, -0.08], "Fe": [2.15, -2.15], "Rh1": [0.13, -0.13], "Rh2": [0.13, -0.13]}, "list_of_orders": [{"order": "the ground state's order (spins opposed in none of the Fe–Fe pairs at 4.59 Å, none at 6.61 Å and all at 7.29 Å)", "energy_meV_per_magnetic_atom": -18.3}, {"order": "spins opposed in all of the Fe–Fe pairs at 4.59 Å, none at 6.61 Å and half at 7.29 Å", "energy_meV_per_magnetic_atom": -0.8}, {"order": "parallel spins", "energy_meV_per_magnetic_atom": 0}, {"order": "spins opposed in none of the Fe–Fe pairs at 4.59 Å, all at 6.61 Å and none at 7.29 Å", "energy_meV_per_magnetic_atom": 2.3}]}, "ground_state": {"method": "r²SCAN", "program": "dft", "energy_above_hull_meV_per_atom": 65}, "notes_on_the_results": {"notes": ["By their coarse meshes of k-points, the list's energies can be several meV off.", "Spins are parallel out to 6.50 Å, and opposed in all of the Fe–Fe pairs at 7.35 Å and in none at 7.98 Å. The spins form alternating (010) layers, 7.0 Å apart.", "This is the lowest state found from 11 collinear starts. The list's distances and energies, per Fe, are from rougher runs with fewer k-points, on the structure relaxed from parallel spins. With the two compared states relaxed and with the full k-points, this state lies 29 meV per Fe below parallel spins. The list leaves out further states, from +11.1 up."]}}